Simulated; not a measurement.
{"formula": "(NH4)2BeF4", "space_group": "Pnma", "property": "spin–orbit splittings at the band edges", "method": {"name": "r²SCAN with spin–orbit coupling", "program": "dft", "known_error": "In our tests on 11 semiconductors with no atom heavier than tellurium, r²SCAN's split-off energies were typically 5% under the measured ones (in Carrier and Wei, arXiv:cond-mat/0403409), while its gaps are usually too narrow, and its spin splittings have had only one test against measurement (Sakano et al., arXiv:1205.3005)."}, "notes": ["The bands, and so the gap, were made self-consistent with spin–orbit coupling, with no atom moved.", "The crystal has an inversion, which with time reversal keeps every level twofold, so no band's spins are split.", "Coordinates of k are in the reciprocal axes of the conventional cell.", "The remaining notes are on the crystal's structure and ground state.", "In a crystal of molecules, the gap in r²SCAN+rVV10 was typically 35 to 45% narrower than by G₀W₀ in our tests."], "structure": {"cell": {"a": 7.383, "b": 5.95, "c": 10.305}, "sites": [["N", "4c", 0.0652, 0.25, 0.1991], ["N", "4c", 0.3046, 0.25, 0.8988], ["H", "4c", 0.0356, 0.25, 0.2957], ["H", "4c", 0.1672, 0.25, 0.8788], ["H", "4c", 0.3786, 0.25, 0.8143], ["H", "4c", 0.446, 0.25, 0.354], ["H", "8d", 0.1427, 0.1114, 0.1781], ["H", "8d", 0.1626, 0.6107, 0.4525], ["Be", "4c", 0.2428, 0.25, 0.5789], ["F", "4c", 0.248, 0.25, 0.429], ["F", "4c", 0.438, 0.25, 0.6373], ["F", "8d", 0.1484, 0.0325, 0.6247]], "relaxed_in": "r²SCAN+rVV10", "starting_structure": "a measured one from the Crystallography Open Database"}, "values": {"r²SCAN_gap_without_the_coupling_eV": 7.61, "r²SCAN_gap_with_the_coupling_eV": 7.61, "valence_top_at": "near k = (0, 0.25, 0.08)", "conduction_bottom_at": "Γ", "valence_spin_splitting_meV": 0, "valence_spin_splitting_coefficient_α_eV_Å": 0, "conduction_spin_splitting_meV": 0, "conduction_spin_splitting_coefficient_α_eV_Å": 0}, "ground_state": {"method": "r²SCAN+rVV10", "program": "dft", "energy_above_hull_meV_per_atom": 0, "magnetic_order": "none"}, "notes_on_the_results": {"notes": ["Without the coupling, neither edge is a threefold level that lies clear of the other bands, so no split-off energy is given."]}, "run_times": {"this_property": ["r²SCAN single point (60 atoms, 24 k-points): 16 s on 4 vCPUs (AMD EPYC).", "r²SCAN single point (60 atoms, 80 k-points): 23 s on 16 vCPUs (Intel Xeon).", "r²SCAN single point with band energies, 2 runs (60 atoms, 24 k-points): 11 s (bands at 11 k-points) and 20 s (bands at 57 k-points) on 16 vCPUs.", "r²SCAN+SOC single point with band energies (60 atoms, 24 k-points, with a search for the band edges over many further k-points): 13 s on 16 vCPUs (AMD EPYC).", "Together these used 19 vCPU-minutes."]}}